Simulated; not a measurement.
{"formula": "CoRhAs", "space_group": "P4/nmm", "property": "plasma frequency and Fermi velocity", "method": {"name": "r²SCAN", "program": "The DFT code and BoltzTraP2 26.3.1", "known_error": "In our tests on 28 metals, its plasma frequencies missed the measured ones by 13% in the median and were mostly too high, most of all in the magnets Fe and FeSn, at 1.7 and 2.6 times the measured."}, "notes": ["BoltzTraP2 interpolated the bands from 365 irreducible k-points. The sums over the Fermi surface are at 300 K, without spin–orbit coupling, averaged over magnetic domains. The plasma frequency is Drude's, unscreened. All electrons are taken to have one mean free path λ, which isn't calculated. Correlations that make electrons heavier are left out.", "These are the figures of the magnetic order that is given, and can change much with that order.", "The remaining notes are on the crystal's structure and ground state.", "r²SCAN puts the magnetic metals Cr, Fe and Co too low in energy beside many of their compounds, so one that has been made can seem unstable, most of all where that element is among its competing phases.", "r²SCAN can give a metal moments that are too large, or that the real one lacks, and can choose the wrong order."], "caution": "The crystal's structure or ground state is in some doubt; see the notes after the results.", "structure": {"origin_choice": 2, "cell": {"a": 3.614, "c": 6.002}, "sites": [["Co", "2a", 0.75, 0.25, 0], ["Rh", "2c", 0.25, 0.25, 0.3622], ["As", "2c", 0.25, 0.25, 0.7564]], "relaxed_in": "r²SCAN", "starting_structure": "a calculated one from the Alexandria database"}, "values": {"plasma_frequency_eV": 2.18, "rms_fermi_velocity_1e5_m_per_s": 2.07, "resistivity_times_mean_free_path_1e-16_ohm_m2": 23.9, "lowest_plasma_frequency_eV": 1.82, "highest_plasma_frequency_eV": 2.76, "resistivity_times_mean_free_path_along_best_axis_1e-16_ohm_m2": 16.2, "resistivity_times_mean_free_path_along_worst_axis_1e-16_ohm_m2": 31.3}, "ground_state": {"method": "r²SCAN", "program": "dft", "energy_above_hull_meV_per_atom": 108, "magnetic_order": "antiferromagnetic"}, "notes_on_the_results": {"notes": ["The plasma frequency is 1.82 eV in the ab plane and 2.76 along c, with a root mean square of 2.18. On their own k-mesh, these sums have 0.56 states per eV and atom at the Fermi level.", "The resistivity times λ is 31.3 × 10⁻¹⁶ Ω m² in the ab plane and 16.2 along c, with a harmonic mean of 23.9.", "The remaining notes are on the crystal's structure and ground state.", "In its magnetic order, a distortion strains the crystal by up to 0.6% and shifts atoms by up to 0.02 Å, which is averaged out in the structure that is given."]}, "run_times": {"this_property": ["r²SCAN single point with band energies, 3 runs (12 atoms, 1,024 k-points, spin-polarised): from 42 s (bands at 365 k-points) to 61 s (bands at 320 k-points) on 16 vCPUs (AMD EPYC), summing to 2.7 min.", "BoltzTraP2, band interpolation and Boltzmann transport, 2 runs (12 atoms, 12 bands): 4 s (136 irreducible k-points) and 5 s (365 irreducible k-points) on 4 vCPUs (AMD EPYC).", "Together these used 44 vCPU-minutes."]}}